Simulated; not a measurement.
{"formula": "Sc6Co2Te", "space_group": "Immm", "property": "electric field gradients and quadrupole couplings", "method": {"name": "r²SCAN", "program": "dft", "known_error": "In our tests on 74 crystals, none a known magnet or with a U, 83 quadrupole couplings lay typically 10% from the measured ones, but small ones can be far off, and in four salts with nearly degenerate d orbitals Fe's Mössbauer splittings were mostly 1.6 to 3 times too large."}, "notes": ["The gradients are for atoms at rest. Vzz is the tensor's principal value of largest size. A coupling is the size of eQVzz/h, for the isotope's tabulated quadrupole moment Q (Stone, IAEA, INDC(NDS)-0833, 2021). A site's number counts its element's sites in the structure's order.", "Spin–orbit coupling is left out, which can move the gradients at and beside Te. In our tests it moved some heavy elements' by next to nothing, and Bi's in Bi₂Se₃ by over half.", "The gradients are those of the magnetic state, whose order, uneven filling of the orbitals or slight distortion can give a site a gradient or an asymmetry that the structure's symmetry forbids. Where it makes a site's atoms differ, the largest is given. An NQR line leaves out the hyperfine field of that order, which would split it.", "The remaining notes are on the crystal's structure and ground state.", "r²SCAN can give a metal moments that are too large, or that the real one lacks, and can choose the wrong order."], "caution": "Some of these results are doubtful; see the notes after them.", "values": {"sites": {"Sc1": {"Vzz_1e21_V_per_m2": -0.55, "asymmetry": 0.25, "Vzz_axis": "at 81° to its shortest bond (to Co)", "isotope": "45Sc", "quadrupole_coupling_size_MHz": 2.91, "highest_NQR_line_MHz": 0.621}, "Sc2": {"Vzz_1e21_V_per_m2": 2.16, "asymmetry": 0.07, "Vzz_axis": "at 26° to its shortest bond (to Co)", "isotope": "45Sc", "quadrupole_coupling_size_MHz": 11.5, "highest_NQR_line_MHz": 2.46}, "Sc3": {"Vzz_1e21_V_per_m2": -6.42, "asymmetry": 0.74, "Vzz_axis": "towards a neighbouring Co", "isotope": "45Sc", "quadrupole_coupling_size_MHz": 34.2, "highest_NQR_line_MHz": 6.9}, "Co1": {"Vzz_1e21_V_per_m2": -6.37, "asymmetry": 0.15, "isotope": "59Co", "quadrupole_coupling_size_MHz": 64.7, "highest_NQR_line_MHz": 13.8}, "Co2": {"Vzz_1e21_V_per_m2": 4.35, "asymmetry": 0.89, "isotope": "59Co", "quadrupole_coupling_size_MHz": 44.1, "highest_NQR_line_MHz": 8.66}, "Te1": {"Vzz_1e21_V_per_m2": -1.19, "asymmetry": 0.87}, "Te2": {"Vzz_1e21_V_per_m2": 10.6, "asymmetry": 0.21}}}, "structure": {"cell": {"a": 8.784, "b": 8.892, "c": 9.458}, "sites": [["Sc", "8l", 0, 0.2893, 0.2365], ["Sc", "8m", 0.1808, 0, 0.1745], ["Sc", "8n", 0.2857, 0.3152, 0], ["Co", "4g", 0, 0.1644, 0], ["Co", "4i", 0, 0, 0.3833], ["Te", "2b", 0, 0.5, 0.5], ["Te", "2d", 0.5, 0, 0.5]], "relaxed_in": "r²SCAN", "starting_structure": "a calculated one from the Alexandria database"}, "ground_state": {"method": "r²SCAN", "program": "dft", "energy_above_hull_meV_per_atom": 86, "magnetic_order": "antiferromagnetic"}, "notes_on_the_results": {"notes": ["At Co1, Co2, Te1 and Te2, a coarser mesh of k-points may change the gradient by up to a quarter, or by 0.04 × 10²¹ V/m² where it is small.", "Where the asymmetry is near 1, Vzz's sign and axis say little."]}, "run_times": {"this_property": ["r²SCAN single point with electric field gradients, 2 runs (36 atoms, spin-polarised): 4.7 min (96 k-points) and 11 min (147 k-points) on 16 vCPUs."]}}